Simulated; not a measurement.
{"molecule": "ZnMe(OiPr)", "what": "The cross section and rate for the ionisation of isopropoxo(methyl)zinc by electrons, with its polarisability, in the gas", "formula": "C4H10OZn", "ligands": {"Me": "methyl", "OiPr": "isopropoxo"}, "about": "Each species is calculated as one molecule in vacuum, in its lowest form found. Molecules are chosen to fill series, and some have never been made.", "series": ["The ions of MMe(OiPr), in the gas", "The ions of Zn(OiPr)X, in the gas", "The ions of ZnMeX, in the gas", "The ions of ZnMe₂₋ₙ(OiPr)ₙ, in the gas"], "method": {"structure": "The lowest form found of the neutral, a singlet, from starts that the learned potential OrbMol-v2 proposed. It was relaxed in ωB97X-D3(BJ), in PySCF.", "cross_section": "The binary-encounter-Bethe (BEB) model of Kim and Rudd (Phys. Rev. A 50, 3954), a formula with no fitted constant, on the binding and kinetic energies of Hartree–Fock orbitals from PySCF 2.15.1. Those are in def2-TZVP. The level with the largest share (98%) of the orbital that ωB97X-D3(BJ)'s ion lacks is moved to ωB97M-V's vertical ionisation energy, as is any that lies above that, and the others keep Hartree–Fock's energies, which are often too deep. The rates depend strongly on those levels, so they're rougher than the peak. It's the total over all the ions that a collision gives, but leaves out excitation followed by autoionisation. Orbitals of like energies are listed together. Atoms beyond Ne have that basis uncontracted, and SBKJC core potentials, after Huo and Kim (Chem. Phys. Lett. 319, 576). Ionisation from those cores is left out.", "on_G₀W₀'s_levels": "The same sum, on ωB97X-D3(BJ)'s orbitals in that basis, with their binding energies from PySCF's G₀W₀ (density-fitted, by analytic continuation), and with no level moved. Each estimates a band of the photoelectron spectrum, without spin–orbit coupling, though beyond about 20 eV a real band often breaks up into satellites. Levels that DFT puts deeper than 40 eV only keep DFT's energies, and are marked so. A level's make-up is Löwdin's, in the free atoms' orbitals.", "dipole_and_polarisability": "ωB97M-V without its VV10 term, in PySCF, with all electrons in x2c-TZVPPall and diffuse functions. The polarisability is the electronic part alone, from the dipole in small static fields."}, "checks_against_measurements": ["On 13 measured peak cross sections of main-group molecules (etchants, CO2 and halides of Si, Ga, Ge and Sn), BEB on Hartree–Fock's levels is off by a mean of 1.54 Å² (20.6%), and it misses the limits that were set beforehand (20% in values, 50% in their differences, and 85% of those with the right sign). Its mean signed error is -9.8%, and its largest is 3.71 Å². Its differences between related molecules are 38% off, and 10 of the 11 that are clearly not zero have the right sign. On those 13, BEB on G₀W₀'s levels is off by 22.7%, and misses the limits too. On 7 more (alcohols, oxides of nitrogen and C2H2), which are too few to judge, the two are off by 12.5% and 20.6%, or 16.1% and 19.5% with a rough value for SiMe4.", "The rates, and the cross sections away from the peak, aren't checked.", "On 240 measured photoelectron bands up to 20 eV, of 50 small closed-shell molecules with no metal (matched in order), G₀W₀ is off by a mean of 0.24 eV (1.6%) and at most 1.0 eV, which passes the limit of 3% that was set beforehand. On 58 measured first bands of closed shells, many with heavy atoms, G₀W₀ is off by a mean of 0.15 eV (1.3%) and at most 0.5 eV, which passes the limit of 3% that was set beforehand. Radicals' aren't checked.", "On 16 measured polarisabilities (of hydrides, halides, three metallocenes and OsO4), ωB97M-V is off by a mean of 0.31 Å³ (3.6%), which passes the limit of 6% that was set beforehand, as do its trends. It had no case like this one, so this counts as unchecked."], "vertical_ionisation_energy_eV": {"ωB97M-V": 9.22, "PBE0-D3(BJ)": 9.05, "r²SCAN-D4": 8.97, "B2GP-PLYP-D3(BJ)": 9.31, "CCSD(T)": 9.36}, "Hartree–Fock_orbitals_[binding_eV,kinetic_eV,electrons]": [[10.7, 41.9, 2], [10.9, 58.5, 2, "moved to the ionisation energy"], [11.5, 42.2, 2], [13.5, 36.5, 4], [14.2, 47.7, 2], [14.5, 28.2, 6], [15.8, 34.9, 2], [16.1, 42.4, 2], [17.1, 33.2, 2], [20.4, 152.9, 2], [21.5, 265.0, 2], [21.6, 299.4, 6], [21.8, 173.6, 2], [24.9, 44.0, 2], [25.2, 35.1, 2], [27.8, 42.4, 2], [35.0, 68.4, 2], [106.1, 151.2, 6], [158.3, 79.2, 2], [305.4, 436.0, 8], [557.8, 794.5, 2]], "BEB_cross_section_Å²": {"10 eV": 0.0821, "12 eV": 0.462, "15 eV": 1.58, "20 eV": 4.72, "30 eV": 9.49, "50 eV": 13.8, "70 eV": 14.9, "100 eV": 14.9, "200 eV": 12.4, "500 eV": 7.66, "1000 eV": 4.79}, "its_peak": {"eV": 82, "Å²": 15.1}, "BEB_rate_coefficient_for_Maxwellian_electrons_m³_per_s": {"kT = 2 eV": {"value": 2.8e-16, "with_the_methods'_highest_and_lowest_ionisation_energies": [2.7e-16, 3.1e-16]}, "kT = 3 eV": {"value": 2.4e-15, "with_the_methods'_highest_and_lowest_ionisation_energies": [2.4e-15, 2.5e-15]}, "kT = 5 eV": {"value": 1.7e-14, "with_the_methods'_highest_and_lowest_ionisation_energies": [1.7e-14, 1.7e-14]}, "kT = 10 eV": {"value": 9.4e-14, "with_the_methods'_highest_and_lowest_ionisation_energies": [9.4e-14, 9.5e-14]}}, "on_G₀W₀'s_levels": {"G₀W₀_levels_[binding_eV,kinetic_eV,electrons,make-up]": [[9.5, 65.0, 2, "74% O 2p"], [9.8, 53.8, 2, "55% O 2p, 25% C 2p"], [11.0, 40.3, 2, "59% C 2p"], [12.6, 36.7, 4, "52% C 2p, 34% H 1s"], [13.3, 62.1, 2, "37% C 2p, 29% O 2p"], [13.8, 33.3, 4, "57% C 2p, 38% H 1s"], [13.8, 38.0, 2, "56% C 2p, 37% H 1s"], [14.6, 36.6, 2, "64% C 2p, 20% H 1s"], [15.0, 69.9, 2, "45% C 2p"], [15.8, 52.3, 2, "57% C 2p, 21% H 1s"], [17.0, 236.9, 4, "76% Zn 3d"], [17.1, 294.3, 6, "97% Zn 3d"], [19.2, 58.4, 2, "24% H 1s, 23% C 2s"], [22.2, 36.9, 4, "50% C 2s, 36% H 1s"], [24.2, 43.6, 2, "50% C 2s, 22% H 1s"], [29.5, 67.9, 2, "62% O 2s"], [90.4, 150.5, 6, "100% Zn 3p", "DFT's"], [137.7, 78.8, 2, "99% Zn 3s", "DFT's"], [279.5, 435.5, 8, "99% C 1s", "DFT's"], [521.7, 793.9, 2, "100% O 1s", "DFT's"]], "BEB_cross_section_Å²": {"10 eV": 0.0556, "12 eV": 0.534, "15 eV": 2.0, "20 eV": 5.45, "30 eV": 10.6, "50 eV": 15.2, "70 eV": 16.4, "100 eV": 16.3, "200 eV": 13.7, "500 eV": 8.52, "1000 eV": 5.34}, "its_peak": {"eV": 82, "Å²": 16.5}, "BEB_rate_coefficient_for_Maxwellian_electrons_m³_per_s": {"kT = 2 eV": 3.3e-16, "kT = 3 eV": 2.8e-15, "kT = 5 eV": 1.9e-14, "kT = 10 eV": 1.1e-13}, "agreement": "Its first level, at 9.54 eV, is 3% above ωB97M-V's vertical ionisation energy. Its peak is 10% above that on Hartree–Fock's levels, and its rate at kT = 3 eV is 17% above theirs."}, "in_ωB97M-V": {"dipole_moment_D": 1.27, "mean_polarisability_Å³": 11.9}, "atoms_in_ωB97X-D3(BJ)_Å": "Zn 0.000 0.000 0.000; C 0.832 -1.657 0.520; H 0.077 -2.390 0.845; H 1.536 -1.502 1.353; H 1.391 -2.097 -0.321; C 0.860 3.176 -0.586; C -0.358 2.517 -1.232; C -0.038 1.994 -2.632; O -0.878 1.494 -0.411; H 1.224 4.033 -1.177; H 1.690 2.449 -0.503; H 0.611 3.530 0.426; H -1.151 3.285 -1.328; H -0.924 1.510 -3.071; H 0.777 1.247 -2.585; H 0.289 2.803 -3.307", "run_times": ["ωB97X-D3(BJ) relaxations of a neutral species, with its vibrations, and its single points in four functionals and with spin–orbit coupling, and its ions at that structure, its Hartree–Fock orbitals and its dipole in small fields, in PySCF (16 atoms): 579 s on 8 vCPUs (AMD EPYC).", "ωB97X-D3(BJ) single points of a neutral and its cation, with the neutral's Hartree–Fock orbitals and G0W0 levels, in PySCF (16 atoms): 171 s on 4 vCPUs (AMD EPYC)."]}